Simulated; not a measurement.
{"formula": "Fe3(PO4)2(OH)3", "space_group": "Pbcn", "property": "Bader charges", "method": {"name": "r²SCAN+U (U = 2.5 eV on Fe), with Bader's analysis of the density", "program": "our DFT code", "known_error": "In our tests on over 100 crystals, our DFT code's and VASP's mean charges of an element differed by 0.01 e in the median, and by about 0.3 e at most, in perchlorates, where our DFT code's match a calculation with all the electrons."}, "notes": ["Sites are numbered by element in the order of the structure's list, and are given only where an element's atoms differ by 0.05 e or more.", "A Bader charge is not an oxidation state: in a salt it's usually smaller, and in an alloy it also counts how the atoms share the space.", "Our own script averages the atoms' charges, and gives any maximum of the density on a bond between two like atoms of a non-metal or metalloid to those atoms.", "The remaining notes are on the crystal's structure and ground state.", "In our tests on oxides, the gap in r²SCAN with a U missed measured ones by 0.5 eV on average, and was about as often too wide as too narrow.", "r²SCAN+U can choose the wrong magnetic order, or give one to a crystal that really has none."], "structure": {"cell": {"a": 8.056, "b": 9.541, "c": 9.746}, "sites": [["Fe", "4a", 0, 0, 0], ["Fe", "8d", 0.1374, 0.4511, 0.1134], ["H", "4c", 0, 0.6521, 0.25], ["H", "8d", 0.1541, 0.1273, 0.1898], ["P", "8d", 0.2139, 0.2905, 0.395], ["O", "4c", 0, 0.5506, 0.25], ["O", "8d", 0.0864, 0.3874, 0.4706], ["O", "8d", 0.1097, 0.1586, 0.9121], ["O", "8d", 0.1508, 0.03, 0.1557], ["O", "8d", 0.1682, 0.2888, 0.2411], ["O", "8d", 0.2015, 0.1402, 0.4547]], "relaxed_in": "r²SCAN+U (U = 2.5 eV on Fe)", "starting_structure": "a calculated one from the Materials Project"}, "values": {"mean_charges_e": {"Fe": 2.02, "H": 0.63, "P": 3.88, "O": -1.43}, "charges_of_unlike_sites_e": {"O1": -1.23, "O2": -1.5, "O3": -1.5, "O4": -1.23, "O5": -1.5, "O6": -1.51}, "mean_basin_volumes_Å3": {"Fe": 7.8, "H": 1.8, "P": 2.8, "O": 13.9}}, "ground_state": {"method": "r²SCAN+U", "program": "our DFT code", "energy_above_hull_meV_per_atom": 28, "magnetic_order": "antiferromagnetic"}, "run_times": {"this_property": ["Our DFT code, r²SCAN+U single point with Bader charges (152 atoms, 32 k-points, spin-polarised): 8.6 min on 32 vCPUs (Intel Xeon)."]}}